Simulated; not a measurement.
{"formula": "NaLuS2", "space_group": "R-3m", "property": "relaxed structure and ground state", "method": {"name": "r²SCAN", "program": "VASP 6.6.1", "in_general": "The crystal is relaxed with density functional theory in VASP, a plane-wave PAW code, using r²SCAN, a meta-GGA functional, with spin. DFT starts from a learned potential's guess (PET-MAD or PET-OMat) where that lies near the starting structure, and from the starting structure too where the guess goes far. A few collinear magnetic orders are tried wherever a moment survives, and the relaxation keeps the starting symmetry unless such an order lowers it. All this is at 0 K, for perfectly ordered crystals, without zero-point energy, spin–orbit coupling, a Hubbard U or long-range dispersion forces. VASP gives the energies, forces and stresses, and our own optimiser moves the atoms and the cell, with the stress corrected for the finite cutoff."}, "structure": {"cell": {"a": 3.89, "c": 19.793}, "sites": [["Na", "3a", 0, 0, 0], ["Lu", "3b", 0, 0, 0.5], ["S", "6c", 0, 0, 0.2417]], "relaxed_in": "r²SCAN", "starting_structure": "a measured one from the Crystallography Open Database", "before_relaxation": {"space_group": "R-3m", "cell": {"a": 3.891, "c": 19.85}, "sites": [["Na", "3a", 0, 0, 0], ["Lu", "3b", 0, 0, 0.5], ["S", "6c", 0, 0, 0.2415]]}}, "values": {"volume_Å3_per_atom": 21.62, "density_g_per_cm3": 5.03, "formation_energy_eV_per_atom": -2.111, "cohesive_energy_eV_per_atom": 4.92, "band_gap_eV": 2.68, "least_direct_gap_eV": 3.67, "magnetic_order": "none"}, "measured": ["Measured at 300 K: a = 3.891 Å and c = 19.850 Å (Fábry et al., Acta Crystallographica C, 2014; COD 2019541). The relaxed volume is 0.3% smaller. In the measured cell, the relaxed fractional coordinates put every atom within 0.01 Å of its measured place."], "notes_on_the_results": {"notes": ["Relaxed NaLuS₂: space group R-3m, 4 atoms in the primitive cell, 21.62 Å³ per atom, 5.03 g/cm³", "Neighbours: Na has 6 S at 2.89 Å [NaS₆ octahedron, angles 85 to 95°]. Lu has 6 S at 2.69 Å [LuS₆ octahedron]. S has 3 Lu at 2.69 Å and 3 Na at 2.89 Å. The shortest Na–Na distance is 3.89 Å, Lu–Lu 3.89 Å and Na–Lu 3.99 Å.", "Formation energy: −2.111 eV per atom, from bcc Na (space group Im-3m), hcp Lu (space group P6_3/mmc, ferromagnetic in r²SCAN, unlike the real metal; the moments lower it by about 25 meV per atom) and orthorhombic S₈ (space group Fddd).", "Magnetism: no moments survive from a start with parallel spins.", "Band gap (r²SCAN): 2.68 eV, indirect, from Γ to the zone-boundary point k = (0, 0.5, 1). The least direct gap is 3.67 eV, at the zone-boundary point k = (0, 0.5, 1). Here k is in the reciprocal axes of the conventional cell."]}, "run_times": {"this_calculation": ["VASP, r²SCAN single point, 2 runs (4 atoms): 28 s (64 k-points, spin-polarised, light settings) and 39 s (256 k-points) on 16 vCPUs (AMD EPYC).", "The learned potential PET-OMat, finite-difference Hessian to precondition DFT's relaxation (4 atoms): 11 s on 4 vCPUs (AMD EPYC).", "VASP, r²SCAN relaxation (4 atoms, 64 k-points, 3 steps): 81 s on 16 vCPUs (AMD EPYC).", "VASP, r²SCAN single point with band energies (4 atoms, 108 k-points, bands at 96 k-points): 54 s on 16 vCPUs (AMD EPYC).", "Together these used 55 vCPU-minutes."]}}